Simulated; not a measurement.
{"formula": "Ba2AsP", "space_group": "Cm", "property": "refractive index and optical absorption", "method": {"name": "r²SCAN+rVV10 by independent particles, moved to HSE06's gap, without excitons, local fields, phonons or spin–orbit coupling", "program": "dft", "known_error": "In our tests on 54 crystals with direct gaps over 1.2 eV, it missed the refractive index measured below the gap by 3% on average, while Abbe numbers were about a quarter too high, and absorption near the edge was often only half the measured."}, "notes": ["Coordinates of k are in the reciprocal axes of the conventional cell."], "caution": "Some of these results are doubtful; see the notes after them.", "structure": {"cell": {"a": 11.347, "b": 4.523, "c": 5.01, "beta": 98.75}, "sites": [["Ba", "2a", 0, 0, 0], ["Ba", "2a", 0.2546, 0, 0.4571], ["As", "2a", 0.543, 0, 0.5574], ["P", "2a", 0.7149, 0, 0.8945]], "relaxed_in": "r²SCAN+rVV10", "starting_structure": "a calculated one from the Alexandria database"}, "values": {"refractive_index_at_long_wavelengths": 3.19, "electronic_permittivity": 10.1, "refractive_index_at_589_nm": 3.12, "refractive_index_at_589_nm_by_polarisation": {"at 26° from c": 2.95, "along b": 2.94, "at 35° from a": 3.46}, "birefringence_at_long_wavelengths": 0.418, "birefringence_at_589_nm": 0.516, "abbe_number": null, "onset_of_direct_absorption_at_1_per_μm_eV": 0.71, "onset_above_band_gap_eV": 0.28, "onset_of_direct_absorption_at_10_per_μm_eV": 1.4, "direct_absorption_at_589_nm_per_μm": 17, "efficiency_of_an_ideal_solar_cell_0.5_μm_thick_by_direct_absorption_percent": 9.4}, "ground_state": {"method": "r²SCAN+rVV10", "program": "dft", "energy_above_hull_meV_per_atom": 64, "magnetic_order": "none"}, "notes_on_the_results": {"notes": ["Every transition is moved up by 0.26 eV, which makes the least direct gap 0.43 eV, as in HSE06. That is also its band gap, to within 0.02 eV.", "The transition across r²SCAN+rVV10's least direct gap, at the zone-boundary point k = (1, 0, 0), is forbidden or nearly so: its Kane energy 2|p|²/m is under 0.01 eV. The first transition at that point whose mean Kane energy is 1 eV or more lies 1.74 eV higher.", "Some polarisation reaches 1 per μm at 0.48 eV, and at 1.27 eV all of them do, a spread of 0.79 eV. The first polarisation lies along b and the last at 26° from c, 90° apart.", "Up to 7 eV, the mean ε₂, smoothed by 0.1 eV, has a peak of 13 at 4.3 eV.", "Light of 589 nm lies above the direct gap, so the index there is the real part of a complex one, which we haven't tested and which can change fast with the wavelength. The mean index doesn't rise from 656 nm to 486, where it is 3.35 and 3.22, so it has no Abbe number.", "Sunlight (AM1.5G) offers 66.8 mA/cm² above the band gap of 0.42 eV, of which a film 500 nm thick on a mirror, with no reflection at its front, absorbs 58.8. With only the radiative loss of a perfect absorber with that gap, a film's efficiency would be 9.4%. That is as uncertain as the absorption near the edge.", "The shift exceeds the gap that it corrects, so the strength of the absorption near the edge is uncertain. Local fields, which are strong in a molecule or a molecular ion, would lower the index most along its bonds, and can halve the birefringence.", "The onsets share the error of HSE06's gap. In our tests on 27 semiconductors to which it gave under 1 eV, HSE06 missed the measured gap by 0.2 eV on average.", "The remaining notes are on the crystal's structure and ground state.", "In r²SCAN+rVV10, a gap as narrow as this crystal's is often half the real one, or less."]}, "run_times": {"this_property": ["HSE06 single point with band energies, 2 runs (4 atoms, 120 k-points, bands at 5 k-points): 13 to 15 s each on 16 vCPUs (AMD EPYC).", "r²SCAN+rVV10 single point with independent-particle optics (4 atoms, 240 k-points, 120-point k-mesh for the optics, 53 bands, k·p interpolation between the k-points): 36 s on 4 vCPUs (AMD EPYC).", "r²SCAN+rVV10 single point with independent-particle optics (4 atoms, 240 k-points, 1 k-point for the optics, 17 empty bands): 29 s on 4 vCPUs (AMD EPYC).", "Together these used 12 vCPU-minutes."]}}